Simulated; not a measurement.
{"step": "RhCl(CO)2* → Rh(CO)2* + Cl*", "covered_by": "Al*, 6 in the cell, or 5.6 a nm²", "face": "Rh(211)", "about": "Part of a network of reactions for the thermal atomic layer deposition of Rh on itself. The slab was cut from the crystal at rev-vdW-DF2's lattice (a = 3.811 Å), and is 8.4 Å thick, with its lowest 50% of atoms held. It has (111) terraces three atoms wide, between (100) steps. In rev-vdW-DF2's tests of this slab with Cl, CO and an adatom, a finer k-mesh than the energies' moved an energy of adsorption by up to 0.02 eV (1.3%), a wider cell (where the site was the same) by 0.006 eV (0.4%), and more held layers by 0.03 eV (1.7%), where the percentages are of those energies' mean size. The clean slab has no moment in rev-vdW-DF2, but r²SCAN+rVV10 has a magnetic state that is 2 meV an atom lower, which isn't used.", "method": "Plane-wave PAW DFT in our DFT code. rev-vdW-DF2 made the structures and vibrations, from starts that learned potentials proposed, and r²SCAN+rVV10, optB88-vdW and RPBE are single points on those structures. optB88-vdW is close kin to rev-vdW-DF2, so their agreement shows little. RPBE has no dispersion, so it binds large fragments too weakly, to the slab and to each other. A star marks what is adsorbed. Energies are electronic, with no zero-point energy unless they say so. PET-MAD ran with D3 dispersion. The slab is Rh72, with its lowest 36 atoms held, in a cell of 1.07 nm² by 25 Å, with a dipole correction. Its k-mesh is 2×2 shifted for structures and 3×3 for energies, which are extrapolated from a Gaussian smearing of 0.2 eV. Each energy had a search for lower electronic states. rev-vdW-DF2's also tested for a magnet, and the other methods have spin only where it found one. In a bond or a structure the slab's atoms are marked (s) and the layer's (l), and z is from the slab's highest atom under the layer alone. Atoms count as bonded within 1.22 times the sum of their covalent radii plus 0.1 Å, and hollows of different stacking aren't told apart. Wavenumbers are with the slab held still, so by the reduced mass the stretch of a bond to one of its atoms is too low, by up to about half where that atom is much the lighter. The layer is held still too, so the stretch of a heavy atom's bond to one of its light atoms can be several times too low. The layer serves as the surface. Its atoms stay near their places in the lowest arrangement found in which all touch the slab, and none of the slab's moves by over about 1.8 Å. Each energy is taken against that layer alone. Whatever the equation names is added to the whole layer. Whether such a layer would form, or last at a process's temperature, isn't tested here. Each reactant and product is at its lowest found, in a cell of its own with the whole layer.", "the_layer_alone_in_rev-vdW-DF2": {"copies_by_their_bonds": {"Al to 5 Rh": 6}, "contacts_of_bonding_length_between_copies": {"Al–Al": 6}}, "search": "The learned potential PET-MAD began 18 scans and 40 guesses with the bonds half made, and refined the lowest. DFT tried 2 of its lowest paths, and a lower one may exist. Moves between sites are taken to be faster than the step.", "known_errors": ["Against 15 barriers of small molecules on Ru, Rh, Ir and NiAl, derived from measurements (three are those of functionals that match molecular beams, one of them RPBE), the mean absolute error was 0.41 eV (46% of the mean size) in rev-vdW-DF2, 0.50 (55%) in r²SCAN+rVV10, 0.35 (39%) in optB88-vdW and 0.16 (18%) in RPBE. On average rev-vdW-DF2 put the 7 from the gas 0.56 eV (77%) too low, the 5 splittings on the surface 0.29 eV (31%) too low and the 3 recombinations 0.28 eV (22%) too high. In rev-vdW-DF2, 29 differences between them of over 0.2 eV (0.87 on average) were 58% off, and 86% had the right sign. So rev-vdW-DF2 missed our pass mark (0.2 eV and 25%, with differences under 50% off and 85% right in sign). RPBE met it. Trends between faces are barely tested. No measured case had a halogen, a precursor or a large ligand, or was on Mo or a silicide.", "In all 26 whole reactions that were checked against tabulated enthalpies (of metal halides, carbonyls and RuO₄), all four methods put the way from the gaseous precursor to the film too far uphill, by a mean 1.6 to 1.9 eV a molecule (47% to 57% of the mean size). Their spread doesn't show this error, and how it's shared among the steps is unknown.", "That check is of clean faces. Among spectators only two values were checked, water's binding among O on Ru and CO's barrier to burning among O on Rh (with 0.44 of a layer, against the measured 0.5), and the mean absolute error was 0.18 eV (20% of the mean size) in rev-vdW-DF2, 0.33 (37%) in r²SCAN+rVV10, 0.18 (21%) in optB88-vdW and 0.27 (30%) in RPBE. These are too few for a pass.", "A lower arrangement may exist. A fragment that is no step's reactant has seldom had such a start.", "Of 161 random states and tops on covered faces, a search twice as long from another seed found one lower by over 0.1 eV for 29 (18%), by 1.12 eV at most, and only a higher one for 25. It found one for 1 of the 2 that had none.", "In 14 random cases with no spin in the narrower cells, VASP's r²SCAN+rVV10 gave the saddles' heights over their two ends within 0.008 eV of this program's on average (1.0% of their mean size), and 0.04 eV at worst."], "outcome": "On the lowest proposed path DFT found no saddle, and its start relaxed straight to the products. The top is no stationary point: DFT relaxed it with its reacting coordinates held where PET-MAD's path was highest, and with springs on any other bond within the adsorbate that was about to part.", "in_rev-vdW-DF2": {"apart": {"RhCl(CO)2*": "Rh to 2 Al and 2 Rh; C to 3 Rh; Cl to 2 Rh"}, "along_the_path": {"top": {"eV_against_the_top_on_the_structures_mesh": 0.0, "parting_Rh1–Cl6_Å": 3.41, "bonded": "Rh to 2 Al and 3 Rh; C to 3 Rh; O to 1 Rh; Cl to 2 Al"}, "after": {"eV_against_the_top_on_the_structures_mesh": -0.28, "parting_Rh1–Cl6_Å": 5.47, "bonded": "Rh to 2 Al and 3 Rh; C to 3 Rh; O to 1 Rh; Cl to 2 Al"}}, "at_the_top": {"bonds_to_the_slab_Å": {"Rh1–Al(l)": [2.52, 2.52], "Rh1–Rh(s)": [2.67, 2.75, 2.97], "C2–Rh(s)": [2.09, 2.19, 2.29], "O3–Rh(s)": [2.27], "Cl6–Al(l)": [2.23, 2.61]}, "own_bonds_Å": {"Rh1–C2": 2.04, "C2–O3": 1.23, "Rh1–C4": 1.87, "C4–O5": 1.16}, "bader_charge_e": -1.95, "bader_charges_e": {"Rh1": -0.49, "C2": 0.58, "O3": -1.06, "C4": 0.93, "O5": -1.1, "Cl6": -0.81}, "work_function_eV": {"the_layer_alone": 4.76, "with_it": 5.35}, "wavenumbers_cm-1": "38 49 57 80 102 108 129 135 250 267 290 337 366 404 431 466 1494 1983", "structure_Å": "Rh1 0.00 0.00 1.58; C2 -0.23 2.00 1.26; O3 -0.81 2.80 2.00; C4 -0.55 -0.20 3.36; O5 -0.93 -0.33 4.44; Cl6 1.42 -2.94 2.56; Rh(s) 1.23 -0.47 -0.74; Rh(s) -0.92 1.26 -0.69; Rh(s) 1.54 2.10 0.15; Al(l) -2.28 -0.57 0.67; Al(l) -0.30 -2.35 0.70; Rh(s) -0.52 3.92 0.05; Al(l) 1.89 -3.91 0.61"}}, "notes": ["On the clean face's lowest proposed path DFT found no saddle, as it only falls towards the products, so there is no top to compare.", "Where a top lies below the reactants or the products, the barrier is only the rise to the higher of those."], "doubts": ["Some of these results are doubtful; see the notes after them."], "notes_on_the_results": {"doubts": ["RhCl(CO)2* has a ligand that touches its Rh only by another atom than the usual C, which is 2.56 Å away.", "In rev-vdW-DF2 1 of 6 starts of RhCl(CO)2* didn't stay as they were. The lowest of those became Rh(CO)2* + Cl*, 0.06 eV above the given state, which may be short-lived.", "On PET-MAD 50 of 112 starts of RhCl(CO)2* broke up, so it may split as it lands. Its state is only the lowest that stayed whole.", "In rev-vdW-DF2 2 of 5 starts of RhCl(CO)2* on the clean face didn't stay as they were. The lowest of those became Rh(CO)2* + Cl*, 0.30 eV below the given state, which may be short-lived.", "On PET-MAD 28 of 112 starts of RhCl(CO)2* on the clean face broke up, so it may split as it lands. Its state is only the lowest that stayed whole.", "Another path has a saddle in rev-vdW-DF2, at +0.30 eV from this top."]}, "run_times": ["a search for a fragment's layers with the learned potential PET-MAD (96 atoms): 2,856 s on 16 vCPUs (AMD EPYC).", "anneals by molecular dynamics, and relaxations with a learned potential, and not DFT (78 atoms): 86 s on one shared H100.", "relaxations with a learned potential, and not DFT (78 atoms): 1 s on one shared H100.", "rev-vdW-DF2 relaxation of a slab in our DFT code, 2 runs (78 atoms): 40 to 71 s each on 16 vCPUs (AMD EPYC).", "rev-vdW-DF2 single point on a slab in our DFT code, with a search for lower electronic states, 3 runs (78 to 84 atoms): 28 to 356 s each on 16 vCPUs (AMD EPYC).", "a search for a fragment's poses with the learned potential PET-MAD (84 atoms): 1,688 s on 16 vCPUs (Intel Xeon).", "a search for a step's saddles with the learned potential PET-MAD (84 atoms): 657 s on 16 vCPUs (AMD EPYC).", "rev-vdW-DF2 search for a saddle and its ends in our DFT code, with the learned potential PET-MAD choosing the steps (84 atoms): 887 s on 16 vCPUs (AMD EPYC).", "r²SCAN+rVV10 single point on a slab in our DFT code, with a search for lower electronic states, 2 runs (78 to 84 atoms): 129 to 161 s each on 16 vCPUs (AMD EPYC).", "optB88-vdW single point on a slab in our DFT code, with a search for lower electronic states, 2 runs (78 to 84 atoms): 42 to 64 s each on 16 vCPUs (AMD EPYC).", "RPBE single point on a slab in our DFT code, with a search for lower electronic states, 2 runs (78 to 84 atoms): 50 to 104 s each on 16 vCPUs (AMD EPYC, Intel Xeon).", "rev-vdW-DF2 force constants of an adsorbate by finite differences in our DFT code (84 atoms): 608 s on 16 vCPUs (AMD EPYC)."]}